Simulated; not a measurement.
{"material": "amorphous Ga₅₉Al₂₃W₁₃Sn₅ oxide", "family": "amorphous oxide semiconductors", "design": {"base": "Ga", "second": "W", "second_percent": 13, "third": "Sn", "third_percent": 5, "fourth": "Al", "fourth_percent": 23}, "nominal_atomic_percent": {"Al": 8.46, "Ga": 21.69, "O": 63.24, "Sn": 1.84, "W": 4.78}, "method": "One cell of this glass, which learned potentials quenched from the melt and DFT then relaxed. One cell's values scatter about the glass's. Springs kept the hot anions from pairing. So fast a quench leaves more disorder than a real glass has, and the composition may really crystallise or unmix. VASP then calculated the cells in r²SCAN+rVV10 at one k-point, without spin. A cell counts as relaxed if no force is over 0.15 eV/Å. A learned potential proposes how the ions follow a strain or a field, and directions in which it slides are pinned. That can leave one cell's modulus a fifth too high. The moduli are Voigt's averages, an upper bound. Neighbours are counted within 1.32 times the cation's usual distance to its three nearest anions, and their means are over the cations. The mean bond length averages each kind of bond's median. The formation energy is from the elements' crystals and molecules, whose runs had their own cutoff and k-meshes, with no correction. The electrons' responses are plain r²SCAN's. The spectrum is of independent electrons on a finer mesh, with the empty bands raised by HSE06's shift. Tauc's line is fitted where α is 30,000 to 200,000 per cm, and no gap is given where it ends well below the cells' lowest transitions. The index is at 633 nm, from ε∞ in a finite field, with that spectrum's dispersion.", "check_against_measurements": {"summary": "Against measurements on dense films and bulk glasses of oxides and oxynitrides, this method's mean error, and its root-mean-square error in a change, were: density 1% low and 5% (45 cases); Young's modulus 18% low and 21% (29 cases); index 1% high and 3% (34 cases); dielectric constant κ 3% low and 37% (76 cases); Tauc gap 13% low and 23% (31 cases, and 1 with no value). Over amorphous materials of all sorts, they were 1% high and 2% for 50 bond lengths, and 1% high and 13% for 53 coordination numbers. No formation energy or thermal conductivity was compared.", "properties": {"density": {"bar": "met", "least_change_taken_as_resolved": "12%"}, "Young's modulus": {"bar": "missed, with an error in a change of 21% (23% among films), against a bar of 11% and 64% for predicting no change", "least_change_taken_as_resolved": "26%"}, "refractive index": {"bar": "missed, with an error in a change of 4.1% among films, against a bar of 3.5% and 19% for predicting no change", "least_change_taken_as_resolved": "7%"}, "dielectric constant κ": {"bar": "missed, with an error in a change of 37% (45% among films), against a bar of 15% and 90% for predicting no change", "least_change_taken_as_resolved": "57%"}, "mean bond length": {"bar": "missed, with an error in a change of 2.7% among films, against a bar of 2% and 22% for predicting no change", "least_change_taken_as_resolved": "4%"}, "mean coordination number": {"bar": "missed, with an error in a change of 13% (15% among films), against a bar of 10% and 69% for predicting no change", "least_change_taken_as_resolved": "17%"}}}, "atoms_in_the_cell": {"Al": 9, "Ga": 21, "O": 61, "Sn": 2, "W": 4}, "density_g_per_cm3": 5.197, "youngs_modulus_gpa": 119.59, "mean_coordination": 4.944, "mean_bond_length_angstrom": 1.895, "formation_energy_ev_per_atom": -2.269, "static_dielectric_constant": 10.453, "refractive_index": 1.864, "tauc_gap_ev": 4.454, "bulk_modulus_gpa": 91.391, "shear_modulus_gpa": 46.645, "electronic_dielectric_constant": 3.37, "hse06_gap_between_levels_at_gamma_ev": 4.064, "failures": [], "structure_from_the_learned_potential": {"cubic_cell_side_angstrom": 10.602, "positions_angstrom": {"Al": [[7.325, 6.934, 1.083], [2.438, 3.724, 10.601], [9.29, 0.404, 8.07], [0.06, 7.448, 8.293], [6.64, 5.747, 7.341], [7.071, 4.327, 9.723], [10.382, 9.393, 10.415], [3.324, 6.846, 4.107], [5.084, 4.774, 2.222]], "Ga": [[2.003, 4.912, 7.694], [4.555, 7.939, 1.216], [7.357, 2.919, 6.94], [8.172, 3.868, 1.465], [4.247, 4.22, 5.353], [2.576, 8.558, 9.378], [5.215, 8.436, 6.643], [3.848, 0.357, 0.691], [4.331, 5.658, 10.063], [8.292, 8.004, 5.777], [6.646, 1.572, 9.856], [0.137, 6.879, 5.113], [6.959, 10.528, 5.7], [5.842, 9.005, 3.261], [2.573, 7.938, 6.676], [1.618, 1.158, 9.771], [7.213, 4.936, 4.611], [10.551, 6.328, 0.232], [9.166, 8.539, 2.511], [4.688, 0.851, 8.068], [0.9, 3.49, 5.471]], "O": [[2.407, 10.07, 10.476], [9.793, 4.421, 2.259], [2.595, 4.492, 5.995], [5.098, 0.483, 9.838], [1.373, 9.085, 7.849], [5.739, 0.214, 3.844], [0.837, 7.893, 10.133], [7.863, 0.249, 9.356], [2.883, 1.983, 0.277], [6.6, 7.585, 7.611], [5.404, 10.322, 6.809], [4.282, 5.246, 3.807], [6.589, 8.762, 5.104], [3.045, 4.577, 9.125], [1.733, 1.884, 5.961], [9.923, 9.739, 1.431], [4.272, 7.979, 3.128], [6.875, 4.739, 2.855], [9.466, 7.935, 4.236], [7.536, 6.277, 5.766], [5.538, 6.349, 1.339], [1.838, 7.451, 5.041], [3.852, 8.526, 7.975], [4.14, 2.335, 5.14], [8.368, 3.64, 5.218], [8.533, 0.163, 4.381], [10.136, 5.777, 9.139], [0.278, 5.101, 4.545], [9.277, 7.053, 1.329], [7.71, 5.361, 0.377], [9.374, 8.566, 9.109], [0.385, 4.126, 7.155], [10.401, 2.303, 4.409], [6.027, 2.198, 8.103], [5.9, 4.464, 6.129], [8.974, 2.131, 7.682], [2.57, 9.918, 5.569], [9.86, 7.351, 6.683], [5.017, 9.699, 1.472], [2.793, 0.874, 8.134], [1.674, 6.688, 7.785], [7.067, 1.743, 5.514], [3.221, 0.803, 2.661], [6.691, 8.041, 10.451], [5.758, 5.35, 8.944], [6.342, 3.082, 0.215], [8.146, 2.29, 2.584], [3.555, 7.329, 10.425], [4.168, 7.203, 5.758], [1.9, 3.432, 3.123], [7.299, 8.178, 2.475], [5.121, 2.861, 2.616], [0.997, 2.95, 9.591], [10.457, 0.159, 6.667], [1.951, 6.307, 2.874], [8.664, 3.211, 10.231], [10.592, 0.297, 9.423], [1.187, 4.973, 0.758], [8.132, 9.746, 7.045], [3.858, 4.523, 0.896], [7.827, 4.477, 8.008]], "Sn": [[9.881, 3.704, 8.762], [7.423, 8.909, 8.922]], "W": [[8.67, 1.957, 4.244], [1.645, 0.267, 6.706], [0.938, 4.804, 2.698], [4.514, 1.536, 3.582]]}}, "structure_relaxed_by_dft": {"cubic_cell_side_angstrom": 10.532, "positions_angstrom": {"Al": [[7.33, 6.842, 1.097], [2.387, 3.692, 10.527], [9.245, 0.39, 7.92], [0.018, 7.323, 8.284], [6.606, 5.739, 7.264], [6.994, 4.364, 9.622], [10.254, 9.326, 10.324], [3.316, 6.779, 4.028], [5.065, 4.652, 2.147]], "Ga": [[1.959, 4.859, 7.641], [4.718, 7.916, 1.094], [7.302, 2.951, 6.855], [8.039, 3.803, 1.418], [4.214, 4.218, 5.315], [2.555, 8.488, 9.332], [5.193, 8.379, 6.597], [3.824, 0.392, 0.747], [4.287, 5.604, 10.016], [8.256, 7.996, 5.792], [6.738, 1.696, 9.884], [0.138, 6.849, 5.072], [6.889, 10.468, 5.67], [5.771, 8.937, 3.265], [2.584, 7.835, 6.641], [1.604, 1.126, 9.701], [7.17, 4.938, 4.536], [10.437, 6.263, 0.27], [9.074, 8.564, 2.539], [4.711, 0.95, 8.105], [0.868, 3.465, 5.409]], "O": [[2.412, 10.004, 10.425], [9.724, 4.254, 2.178], [2.539, 4.525, 5.909], [5.14, 0.619, 9.878], [1.434, 9.064, 7.774], [5.624, 0.191, 3.923], [0.794, 7.843, 10.05], [7.835, 0.276, 9.272], [2.824, 1.98, 0.314], [6.609, 7.549, 7.576], [5.442, 10.274, 6.914], [4.296, 5.188, 3.741], [6.508, 8.695, 5.101], [3.031, 4.497, 9.043], [1.706, 1.906, 5.984], [9.787, 9.738, 1.393], [4.271, 7.865, 3.02], [6.856, 4.708, 2.777], [9.417, 7.963, 4.25], [7.493, 6.266, 5.702], [5.555, 6.201, 1.227], [1.845, 7.423, 4.989], [3.871, 8.403, 7.944], [4.096, 2.324, 5.208], [8.321, 3.619, 5.123], [8.428, 0.125, 4.317], [10.088, 5.679, 9.099], [0.193, 5.072, 4.476], [9.236, 7.015, 1.425], [7.844, 5.361, 0.26], [9.226, 8.425, 9.099], [0.331, 4.13, 7.073], [10.337, 2.249, 4.331], [6.043, 2.317, 8.139], [5.888, 4.433, 6.08], [8.934, 2.107, 7.518], [2.69, 9.928, 5.484], [9.811, 7.281, 6.668], [5.043, 9.702, 1.504], [2.813, 0.894, 8.101], [1.662, 6.644, 7.779], [7.004, 1.748, 5.454], [3.115, 0.745, 2.698], [6.581, 8.015, 10.451], [5.704, 5.354, 8.846], [6.272, 3.25, 0.358], [8.034, 2.194, 2.513], [3.533, 7.28, 10.38], [4.172, 7.101, 5.701], [1.918, 3.382, 3.134], [7.231, 8.082, 2.491], [5.051, 2.784, 2.642], [0.933, 2.916, 9.524], [10.424, 0.1, 6.534], [1.93, 6.223, 2.855], [8.457, 3.026, 10.057], [10.514, 0.255, 9.287], [1.173, 4.927, 0.75], [8.109, 9.68, 6.984], [3.773, 4.466, 0.906], [7.811, 4.5, 7.941]], "Sn": [[9.767, 3.646, 8.666], [7.3, 8.911, 8.901]], "W": [[8.592, 1.927, 4.178], [1.688, 0.243, 6.65], [0.913, 4.725, 2.677], [4.395, 1.498, 3.638]]}}, "run_times": ["melt and quench on the learned potential PET-MAD-S 1.6 (with VASP's single points, to correct its pressure), 6 runs (97 to 101 atoms): 1,583 to 5,340 s each on 16 vCPUs (AMD EPYC, Intel Xeon).", "r²SCAN+rVV10 relaxation in VASP, 6 runs (97 to 101 atoms): 800 to 1,740 s each on 16 vCPUs (AMD EPYC, Intel Xeon).", "r²SCAN response to a field in VASP, 4 runs (97 to 101 atoms): 1,374 to 4,107 s each on 16 vCPUs (AMD EPYC, Intel Xeon).", "r²SCAN+rVV10 force constants in VASP, 4 runs (97 to 101 atoms): 1,014 to 1,884 s each on 16 vCPUs (AMD EPYC, Intel Xeon).", "r²SCAN+rVV10 elastic constants in VASP, 6 runs (97 to 101 atoms): 1,855 to 2,803 s each on 16 vCPUs (AMD EPYC).", "HSE06 levels in VASP, 4 runs (97 to 101 atoms): 244 to 358 s each on 16 vCPUs (AMD EPYC, Intel Xeon).", "r²SCAN optical spectrum in VASP, 4 runs (97 to 101 atoms): 1,705 to 2,801 s each on 16 vCPUs (AMD EPYC, Intel Xeon)."]}